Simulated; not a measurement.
{"formula": "LaSe", "space_group": "Fm-3m", "property": "relaxed structure and formation energy", "method": {"name": "r²SCAN+rVV10", "program": "dft", "known_error": "On compounds with a large volume per atom in our tests, it missed measured formation enthalpies by 0.06 eV per atom and volumes by 1.7% on average. Its competing phases and elements may have used any of our builds. Put on one zero, their energies agreed within 0.13 meV per atom in nine of ten, but about one magnetic run in fifty ended in another state."}, "notes": ["A learned potential took the relaxation's first steps, and DFT finished it. No distortion of lower symmetry was looked for, except any that an order of spins or orbitals brings, so the crystal may be unstable against one.", "The hull is built from a list of measured and predicted phases of these elements, in the same method. Most of those were relaxed by a learned potential and then loosely by DFT, which in a few left the potential's cell as it was.", "The states at the Fermi level are averaged over about 0.1 eV.", "The formation energy is relative to double hcp La and trigonal Se."], "values": {"formation_energy_eV_per_atom": -2.274, "energy_above_hull_meV_per_atom": 0, "cohesive_energy_eV_per_atom": 5.74, "band_gap_eV": 0.0, "states_at_fermi_level_per_eV_per_atom": 0.62, "unenhanced_sommerfeld_coefficient_mJ_per_K2_per_mol_of_atoms": 1.46, "density_g_per_cm3": 6.44, "volume_Å3_per_atom": 28.1, "magnetic_order": "none", "dimensions_of_bonding": 3, "is_polar": false, "nearest_neighbours_Å": {"La–Se": 3.04}, "neighbours": {"La": "6 Se at 3.04 Å [LaSe₆ octahedron]", "Se": "6 La at 3.04 Å"}, "lowest_mixture_of_other_formulas": [{"formula": "La5Se6", "space_group": "C2/m", "share_of_atoms": 0.5, "formation_energy_eV_per_atom": -2.274, "structure_is_from": "Alexandria"}, {"formula": "La6Se5", "space_group": "C2/m", "share_of_atoms": 0.5, "formation_energy_eV_per_atom": -2.019, "structure_is_from": "Alexandria"}], "energy_above_that_mixture_meV_per_atom": -128}, "measured": ["Measured at an unlisted temperature: a = 6.044 Å (Inorganic Materials (USSR) 5, 217, 1969; COD 1539378). The relaxed volume is 1.8% larger.", "The measured bulk modulus is 74 GPa, by x-ray diffraction under pressure, on a powder (Vaitheeswaran et al., arXiv:cond-mat/0701778, 2007).", "The measured Debye temperature is 231 K, from the low-temperature heat capacity (quoted by Vaitheeswaran et al., arXiv:cond-mat/0701778, 2007).", "The measured pressure of the first change of structure is 19 GPa, to the CsCl type, by synchrotron x-ray diffraction, on a powder (Vaitheeswaran et al., arXiv:cond-mat/0701778, 2007).", "Measured: Sommerfeld coefficient 2.2 mJ/(K²·mol of atoms) (NaCl type, separated from specific heat at medium temperatures).", "Measured: band gap 0 eV (NaCl type, a metal, no gap).", "Measured: cohesive energy 1062 kJ/mol (extrapolated to 0 K from high temperature, Knudsen effusion mass spectrometry).", "Measured: formation enthalpy -398.5 kJ/mol (298 K).", "Measured: formation enthalpy -398.5 kJ/mol (298.15 K, derived from measured atomisation enthalpy, Knudsen effusion mass spectrometry).", "Measured: volume 27.82 Å³/atom (diffraction)."], "structure": {"cell": {"a": 6.08}, "sites": [["La", "4a", 0, 0, 0], ["Se", "4b", 0.5, 0.5, 0.5]], "relaxed_in": "r²SCAN+rVV10", "before_relaxation": {"source": "a measured one from the Crystallography Open Database", "space_group": "Fm-3m", "cell": {"a": 6.044}, "sites": [["La", "4a", 0, 0, 0], ["Se", "4b", 0.5, 0.5, 0.5]]}}, "notes_on_the_results": {"notes": ["Through its 6 Se, La shares edges with 12 La, and corners with 6 La (La–Se–La 180°).", "Learned potentials relaxed some other structures of this formula and put them higher, and DFT didn't calculate them. The nearest are in space groups Pm-3m, P-1 and C2/m, and are estimated to lie about 220, 370 and 375 meV per atom higher.", "The relaxed crystal is itself among the listed phases, one from the Materials Project, and the Materials Project or the COD lists a sample in its space group.", "No lower state came from starting with parallel spins."]}, "run_times": {"relaxation_and_ground_state": ["r²SCAN+rVV10 single point, 4 runs (2 atoms): from 4 s to 6 s (both of those: 1,024 k-points, spin-polarised, light settings) on 4 vCPUs (AMD EPYC), summing to 21 s.", "r²SCAN+rVV10 relaxation, 2 runs (2 atoms): 9 s (12×12×12 k-mesh, 4 steps) and 9 s (16×16×16 k-mesh, 3 steps) on 4 vCPUs (AMD EPYC).", "r²SCAN+rVV10 single point with band energies (2 atoms, 9×9×9 k-mesh, bands at 132 k-points): 6 s on 4 vCPUs (AMD EPYC).", "Together these used 3.0 vCPU-minutes."]}}